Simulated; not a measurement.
{"formula": "AuBr", "space_group": "P4_2/ncm", "property": "infrared spectrum", "method": {"name": "r²SCAN+rVV10, from the harmonic vibrations at Γ and the Born charges, with the response to a field in r²SCAN", "program": "dft", "known_error": "In our tests of r²SCAN on 200 measured infrared and Raman lines of 41 crystals, half of the frequencies were within 1.6% and nine in ten within 7%, soft ones worst, but no intensity was compared with a measurement."}, "notes": ["Only a few kinds of bond are examined in naming a mode's motion, so it may also stretch others.", "The lines are at their harmonic, transverse frequencies. Stability away from Γ wasn't calculated. Intensities are areas, averaged over directions and for a mole of the formula as it's written. A relative one has the largest as 100, and is null where symmetry forbids the line. Brackets give the direction of the field that is absorbed. Only the main shares of the kinetic energy are given.", "The values leave out spin–orbit coupling.", "The remaining notes are on the crystal's structure and ground state.", "In our tests on compounds of Rh, Ir, Pd, Pt or Au with oxygen or a halogen, the gap in r²SCAN+rVV10 was typically 30 to 50% narrower than HSE06's, which may itself be too wide."], "caution": "Some of these results are doubtful; see the notes after them.", "values": {"infrared_active_lines": 6, "strongest_line_cm-1": 181, "its_intensity_km_per_mol": 13.2, "total_intensity_km_per_mol": 37.7, "highest_polar_longitudinal_frequency_cm-1": 239, "lines": [{"frequency_cm-1": 22, "symmetry": "Eu (⊥ c)", "relative_intensity": 0, "raman_active": false, "kinetic_energy": "Au 82%, Br 18%"}, {"frequency_cm-1": 28, "symmetry": "B1u", "relative_intensity": null, "raman_active": false, "kinetic_energy": "Au 77%, Br 23%"}, {"frequency_cm-1": 46, "symmetry": "Eg", "relative_intensity": null, "raman_active": true, "kinetic_energy": "Br 100%"}, {"frequency_cm-1": 54, "symmetry": "Eu (⊥ c)", "relative_intensity": 11, "raman_active": false, "kinetic_energy": "Au 77%, Br 23%"}, {"frequency_cm-1": 71, "symmetry": "Eu (⊥ c)", "relative_intensity": 70, "raman_active": false, "kinetic_energy": "Br 78%, Au 22%"}, {"frequency_cm-1": 79, "symmetry": "A2u (∥ c)", "relative_intensity": 4, "raman_active": false, "kinetic_energy": "Au 87%"}, {"frequency_cm-1": 83, "symmetry": "B1u", "relative_intensity": null, "raman_active": false, "kinetic_energy": "Au 84%, Br 16%"}, {"frequency_cm-1": 91, "symmetry": "A1u", "relative_intensity": null, "raman_active": false, "kinetic_energy": "Au 100%"}, {"frequency_cm-1": 91, "symmetry": "B2u", "relative_intensity": null, "raman_active": false, "kinetic_energy": "Au 100%"}, {"frequency_cm-1": 126, "symmetry": "Eg", "relative_intensity": null, "raman_active": true, "kinetic_energy": "Br 100%"}, {"frequency_cm-1": 181, "symmetry": "Eu (⊥ c)", "relative_intensity": 100, "raman_active": false, "kinetic_energy": "Br 52%, Au 48%", "motion": "stretches Au–Br"}, {"frequency_cm-1": 190, "symmetry": "B2g", "relative_intensity": null, "raman_active": true, "kinetic_energy": "Br 100%", "motion": "stretches Au–Br"}, {"frequency_cm-1": 198, "symmetry": "A1g", "relative_intensity": null, "raman_active": true, "kinetic_energy": "Br 100%", "motion": "stretches Au–Br"}, {"frequency_cm-1": 234, "symmetry": "A2u (∥ c)", "relative_intensity": 100, "raman_active": false, "kinetic_energy": "Br 58%, Au 42%", "motion": "stretches Au–Br"}, {"frequency_cm-1": 244, "symmetry": "B1u", "relative_intensity": null, "raman_active": false, "kinetic_energy": "Br 62%, Au 38%", "motion": "stretches Au–Br"}]}, "structure": {"origin_choice": 2, "cell": {"a": 4.156, "c": 12.6}, "sites": [["Au", "4c", 0, 0, 0.5], ["Br", "4e", 0.25, 0.25, 0.1584]], "relaxed_in": "r²SCAN+rVV10", "starting_structure": "a measured one from the Crystallography Open Database"}, "ground_state": {"method": "r²SCAN+rVV10", "program": "dft", "energy_above_hull_meV_per_atom": 8, "magnetic_order": "none"}, "notes_on_the_results": {"notes": ["By symmetry, the optical modes are A1g + B2g + 2Eg, seen in Raman spectra alone; 2A2u + 4Eu, seen in infrared spectra alone; and A1u + 3B1u + B2u, seen in neither.", "The second strongest line, at 234 cm⁻¹, is 100% as strong as the strongest, so a small error could make them change places.", "The Born charges, as means over directions and each element's atoms, are 0.82 for Au and −0.82 for Br. A line's dipole needn't follow from the mean Born charges, since their principal values run from 0.38 to 1.39 for Au.", "The remaining notes are on the crystal's structure and ground state.", "An estimate puts this formula's other structure higher. It rests on a stored DFT result in the DFT code's r²SCAN+D4, shifted by a fit to the scale of the DFT code's r²SCAN+rVV10. Only the shift depends on a structure that a learned potential relaxed."]}, "run_times": {"this_property": ["r²SCAN+rVV10 finite-difference Γ-point phonons with their ground state (8 atoms, 100 k-points): 34 s on 16 vCPUs (Intel Xeon).", "r²SCAN DFPT permittivity and Born charges with their ground state (8 atoms, 100 k-points, further k-points of its own for the field's response): 18 s on 16 vCPUs (AMD EPYC).", "Together these used 14 vCPU-minutes."]}}